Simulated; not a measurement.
{"formula": "Fe2(HPO3)F2", "space_group": "Pnma", "property": "orbital make-up of the electronic states", "method": {"name": "r²SCAN+U (U = 2.5 eV on Fe), with Löwdin's projections of the states", "program": "our DFT code", "known_error": "In our tests on eleven compounds of Cr to Ni, VASP's U, which acts on other orbitals than our DFT code's, gave the d states 1 to 9 points more of the valence edge, in one made the lowest empty state another band's, and moved the d states' centre up by up to 0.4 eV and the anion's p down by up to 0.6 in the five where those were compared, while another choice of orbitals often changes a share by 10 to 60% of itself."}, "notes": ["Our DFT code projects the states on free atoms' orbitals, made orthogonal by Löwdin's method, and our own script averages over energy, so counts and shares are approximate.", "A shell's centre is the mean energy of the middle 80% of its filled states, over all its element's atoms, and its marks are the means around their 10% and 90% points. Its count includes its share of the bonds, so a formally empty shell has one too.", "Energies are from the valence-band top, and states are counted down to −12 eV. A shell may have gaps between its marks, so its centre is a mean and needn't be a level. Weight in a distant band can pull a mark far out, and the centre too.", "The U lowers the filled states of the shell that it acts on and raises the empty ones, so these figures depend on its size.", "The shares of the highest filled and the lowest empty state are means over any states that are degenerate with them. Those within 0.3 eV can differ, since a flatter band nearby can outweigh that state.", "The rest of the states lies in shells that aren't named, such as most elements' outer s, or in no orbital, as between the atoms. Most metals' empty p shells aren't projected on, so their neighbours' counts and shares take in part of that weight.", "The remaining notes are on the crystal's structure and ground state.", "In our tests on oxides, the gap in r²SCAN with a U missed measured ones by 0.5 eV on average, and was about as often too wide as too narrow.", "r²SCAN+U can choose the wrong magnetic order, or give one to a crystal that really has none."], "caution": "Some of these results are doubtful; see the notes after them.", "values": {"filled_shells": {"Fe 3d": {"electrons_per_atom": 6.1, "centre_eV": -3.35, "lower_mark_eV": -6.5, "upper_mark_eV": -0.4}, "H 1s": {"electrons_per_atom": 1.0, "centre_eV": -5.81, "lower_mark_eV": -10.2, "upper_mark_eV": -2.6}, "P 3p": {"electrons_per_atom": 1.5, "centre_eV": -7.11, "lower_mark_eV": -8.9, "upper_mark_eV": -4.4}, "O 2p": {"electrons_per_atom": 5.1, "centre_eV": -4.76, "lower_mark_eV": -8.0, "upper_mark_eV": -2.4}, "F 2p": {"electrons_per_atom": 5.7, "centre_eV": -5.54, "lower_mark_eV": -7.2, "upper_mark_eV": -3.4}}, "shares_within_0.3_eV_of_the_valence_band_top_percent": {"Fe 3d": 95, "O 2p": 3, "F 2p": 2, "the rest": 1}, "shares_within_0.3_eV_of_the_conduction_band_bottom_percent": {"Fe 3d": 95, "F 2p": 2, "O 2p": 1, "the rest": 2}, "shares_of_the_highest_filled_state_percent": {"Fe 3d": 94, "O 2p": 4, "F 2p": 2}, "shares_of_the_lowest_empty_state_percent": {"Fe 3d": 91, "F 2p": 2, "P 3p": 1, "O 2p": 1, "the rest": 5}}, "structure": {"cell": {"a": 7.347, "b": 10.058, "c": 5.496}, "sites": [["Fe", "8d", 0.0979, 0.0617, 0.2476], ["H", "4c", 0.2579, 0.25, 0.8149], ["P", "4c", 0.3366, 0.25, 0.5847], ["O", "4c", 0.1821, 0.25, 0.3935], ["O", "8d", 0.0469, 0.6243, 0.0641], ["F", "8d", 0.1524, 0.5465, 0.5817]], "relaxed_in": "r²SCAN+U (U = 2.5 eV on Fe)", "starting_structure": "a calculated one from the Materials Project"}, "ground_state": {"method": "r²SCAN+U", "program": "our DFT code", "energy_above_hull_meV_per_atom": 0, "magnetic_order": "antiferromagnetic"}, "notes_on_the_results": {"notes": ["What a shell has below the lowest energy that is counted, as in the 2s bands of N, O and F, is left out, so its count can be short. That limit may run through a band here, so the marks and centres of H 1s may depend on it.", "The remaining notes are on the crystal's structure and ground state.", "The electrons with a U may settle in several states, and this is the lowest that a search found in this cell."]}, "run_times": {"this_property": ["Our DFT code, r²SCAN+U single point with density of states (36 atoms, 60 k-points, 480-point k-mesh for the density of states, spin-polarised): 6.2 min on 16 vCPUs (AMD EPYC)."]}}